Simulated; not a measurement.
{"formula": "Ti2VAuN", "space_group": "P4/mmm", "property": "Mössbauer parameters", "of": {"nucleus": "197Au"}, "method": {"name": "r²SCAN", "program": "dft", "known_error": "Those of linear gold(I) were 11 to 38% too small, and those of square-planar gold(III) up to 1.9 mm/s off, most of all where the measured one is near zero. These runs use the DFT code's usual PAW data, as the ground state did."}, "notes": ["The hyperfine field rests on the calculated magnetic order, leaves out its orbital and dipolar parts, which can be as large, and isn't given as a value. It has hardly been tested at this nucleus, and may be several times off.", "Spin–orbit coupling is left out, which can move the gradients at and beside Au. In our tests it moved some heavy elements' by next to nothing, and Bi's in Bi₂Se₃ by over half.", "The gradients are those of the magnetic state, whose order, uneven filling of the orbitals or slight distortion can give a site a gradient or an asymmetry that the structure's symmetry forbids.", "The line was fitted to shifts from −1.47 to +2.45 mm/s, so one outside that range may be further off.", "The remaining notes are on the crystal's structure and ground state.", "r²SCAN can give a metal moments that are too large, or that the real one lacks, and can choose the wrong order."], "structure": {"cell": {"a": 4.119, "c": 3.995}, "sites": [["Ti", "2e", 0, 0.5, 0.5], ["V", "1a", 0, 0, 0], ["Au", "1c", 0.5, 0.5, 0], ["N", "1b", 0, 0, 0.5]], "relaxed_in": "r²SCAN", "starting_structure": "a calculated one from the Alexandria database"}, "values": {"sites": {"Au": {"isomer_shift_mm_per_s": null, "quadrupole_splitting_mm_per_s": -0.16, "Vzz_1e21_V_per_m2": -1.52, "asymmetry": 0, "Vzz_axis": "along c", "contact_hyperfine_field_T": null}}}, "ground_state": {"method": "r²SCAN", "program": "dft", "energy_above_hull_meV_per_atom": 0, "magnetic_order": "antiferromagnetic"}, "notes_on_the_results": {"notes": ["The parameters are for atoms at rest. Velocities are for the γ ray of 77.3 keV. The splitting has the sign of eQVzz, for the ground level's tabulated quadrupole moment Q of +547 mb (Stone, IAEA, INDC(NDS)-0833, 2021).", "At Au the isomer shift comes out as +4.82 mm/s.", "At Au the calculation gives a contact hyperfine field of size 37.3 T.", "By Löwdin's projections in the DFT code, Au's d orbitals hold 9.51 electrons, and dxy + dx²−y² − (dxz + dyz)/2 − dz² is 0.00, with z along the axis of Vzz. These counts move charge from anions to cations, so they compare only between sites with like neighbours, and to about 0.03 electron. A positive imbalance makes Vzz more positive, but uneven p orbitals, which aren't counted, often outweigh it.", "The isomer shift is against a source in Pt, from the density at the nucleus by a straight line that is fitted to the measured shifts of 12 sites. It misses those by nearly a fifth of their range, so the shift isn't given as a value."]}, "run_times": {"this_property": ["r²SCAN single point with electric field gradients (10 atoms, 2,744 k-points, spin-polarised): 48 s on 16 vCPUs (Intel Xeon).", "r²SCAN single point with electric field gradients on a coarser k-mesh as a check (10 atoms, 1,352 k-points, spin-polarised): 76 s on 4 vCPUs (Intel Xeon).", "r²SCAN single point (10 atoms, 648 k-points, spin-polarised): 46 s on 4 vCPUs (AMD EPYC).", "Together these used 21 vCPU-minutes."]}}